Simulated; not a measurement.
{"property": "core-level binding energies and their shifts (XPS)", "surface": "bare Cu(111)", "species": "W(CO)6 (hexacarbonyltungsten), after a reaction on the surface. It is split into C5O5W (bonded to the surface's Cu) and CO (bonded to the surface's Cu). Within the adsorbate 1 W–C bond opened.", "structure_from": "r²SCAN+rVV10 in our DFT code relaxed it, after a search with a learned potential. That search was for the whole adsorbate and met this product on the way, so other products may lie lower, and the barrier to it wasn't calculated. In that functional it lies at -1.73 eV from the clean slab and the free adsorbate.", "series": ["Core levels of the products of the adsorption of the metal carbonyls on bare Cu(111), changing the metal", "Core levels of the products of the adsorption of compounds of W on bare Cu(111), changing the ligands", "Core levels of the products of the adsorption of W(CO)6 on the close-packed faces of bare metals, changing the metal", "Core levels of the products of the adsorption of W(CO)6 on the metals, nitrides and oxides that meet in selective deposition, changing the surface"], "slab": "The slab was cut from the bulk crystal, with 4 atomic layers. The lowest 2 are held at the bulk's places. Here its cell has 64 Cu, W, 6 C and 6 O in all, on 0.88 nm², which makes 1.14 of the added species per nm².", "definition": "A binding energy is the energy that takes one electron out of that atom's core shell, with the other electrons relaxed and the nuclei held, as in the main line of an X-ray photoelectron spectrum (XPS). It counts from the Fermi level. For a shift from a gas, the clean face's work function is added. A shift is this line less the other, so that a positive one is a higher binding energy. Its initial-state part is the change in the depth of the shell's Kohn–Sham level without a hole, and its final-state part is the rest, which is negative where the hole is better screened. Satellites, multiplets and vibrations are left out.", "method": "Plane-wave PAW DFT in VASP 6.6.1, in r²SCAN, RPBE and PBEsol, all on that one structure, with a cutoff of 450 eV, real-space projectors, Gaussian smearing of 0.15 eV, a shifted 4×4 mesh, and the Coulomb kernel cut off across the vacuum. The PAW files are Cu, W_sv_GW, C and O. Each energy is the difference of two self-consistent total energies, with and without the hole (ΔSCF). The hole is spherical and has no spin, and the rest of the core is frozen. The runs have no spin. The electron goes to the Fermi level. Our own classical correction, for a charge and its mirror image with the calculated dipole, takes out the repulsion of the hole's periodic images. Charges are Bader's, from critic2, and count the hole's own. They're only a rough guide to a shift, since a hole makes its atom's basin swell, and the border between two atoms of one element moves easily. So a species' gain of Bader electrons overstates what the hole draws from the slab, most of all where its atom is bonded to the surface. A bond here is a distance within about 0.4 Å of the sum of two covalent radii.", "scale": "The calculation gives only differences, so each functional is made to match one measured line of each element, which no shift depends on: W 4f7/2 at 31.4 eV from the Fermi level in tungsten (as given by the X-Ray Data Booklet); C 1s at 290.84 eV in CH4 gas (as given by Wang and Chong, 2025); O 1s at 539.9 eV in H2O gas (as given by Ozaki et al., 2016); Cu 2p3/2 at 932.7 eV from the Fermi level in copper (as given by the X-Ray Data Booklet).", "known_errors": "Our lab check was on faces of metals, clean and with atoms or small molecules. r²SCAN missed 19 measured shifts of the substrate's own top atoms by 0.07 eV on average, or 20% of their mean size (RPBE by 0.06 eV and PBEsol by 0.06 eV), and by 0.1 at most, and had the right sign in 15 of the 15 of 0.2 eV or more. It missed 34 binding energies by 0.20 eV on average, or 0.05% (RPBE by 0.26 eV and PBEsol by 0.27 eV), and by 0.7 at most. In a change of those from one species or surface to another it missed by 0.29 eV, or 23% of the changes' mean size. That met our own marks. It had no case like this one, with such a species on this sort of substrate, so these values' errors may be larger. A transition metal's own line in a compound is less sure: r²SCAN missed 6 measured shifts of Ti, Cr, Fe and Co between gases by 0.45 eV on average, or 18% (HSE06 by 0.30 eV). The scale of W is set in a metallic crystal, and carries over to other materials less well. On such scales r²SCAN's binding energies of gases were off from measurements by -0.1 to +0.1 eV for Sn, -1.2 to -0.3 eV for Ti, -1.1 to -0.3 eV for Cr, +0.3 to +0.4 eV for Fe and +0.2 to +0.9 eV for Co (at most 0.3%), and no other element was tested. A distance between such a line and another element's has that error too, and shifts between like compounds should be surer. On the molecules by which we chose the PAW files, r²SCAN's shifts differed on average from those of all-electron PySCF, whose whole core relaxes, by 0.07 eV for W (1%; 4 molecules; 0.03 eV in the final-state part alone), 0.05 eV for C (1%; 10 molecules; 0.03 eV in the final-state part alone), 0.03 eV for O (2%; 8 molecules; 0.05 eV in the final-state part alone) and 0.09 eV for Cu (16%; 3 molecules; 0.10 eV in the final-state part alone). In tests on Al, Cu or Ru, a line moved by 0.02 eV on average and 0.07 at most with the holes twice as far apart, at the same coverage (6 holes, in PBEsol); by 0.01 eV on average and 0.02 at most with a finer k-mesh (6 holes, in PBEsol); by 0.04 eV on average and 0.14 at most with a cutoff of 600 eV and exact projectors (6 holes, in r²SCAN). At the top of a tall species the holes' distance moved one by 0.11 eV. No thicker slab of a metal was tested. No shift of a surface species from a free molecule was checked against measurements, and such a one also has the error of the face's vacuum level. The lines are for this coverage, and include the field of the species in the other cells. In three PBEsol tests outside metals, a quarter of the coverage moved a line by 0.14 to 0.37 eV, or 14 to 27% of the species' change to the vacuum level. A line also depends on its structure: bonds 0.02 Å shorter moved one molecule's Hf 4f by 0.22 eV.", "substrate": {"about": "Its own lines are of a hole in a supercell of 64 atoms of the bulk crystal, at the slab's calculated lattice. The scales' crystals have lattices of their own, so even a pure metal's line can differ a little from the one that sets its scale.", "binding_energy_eV": {"Cu 2p3/2": {"r²SCAN": 932.8, "RPBE": 932.81, "PBEsol": 932.81}}, "clean_face's_work_function_eV": {"r²SCAN": 4.85, "RPBE": 4.61, "PBEsol": 4.92}, "work_function_with_the_species_in_r²SCAN_eV": 5.29}, "lines": [{"line": "W 4f7/2", "atom": "W1", "which_is": "W in C5O5W, bonded to 5 C, and to 3 Cu of the surface", "atoms_like_it_with_itself": 1, "bond_lengths_ang": {"C": [1.99, 2.04, 2.04, 2.06, 2.06], "surface Cu": [2.74, 2.75, 2.76]}, "height_over_the_clean_face's_outermost_heavy_atom_ang": 2.4, "binding_energy_eV": {"r²SCAN": 31.21, "RPBE": 31.23, "PBEsol": 31.17}, "in_r²SCAN": {"bader_charge_without_and_with_the_hole_e": [1.4, 1.06], "species'_gain_of_bader_electrons_with_the_hole": 0.88, "correction_for_the_hole's_images_already_included_eV": -0.02}}, {"line": "C 1s", "atom": "C2", "which_is": "C in CO, bonded to O, and to 3 Cu of the surface", "atoms_like_it_with_itself": 1, "bond_lengths_ang": {"O": [1.16], "surface Cu": [2.02, 2.03, 2.04]}, "height_over_the_clean_face's_outermost_heavy_atom_ang": 1.4, "binding_energy_eV": {"r²SCAN": 285.61, "RPBE": 285.51, "PBEsol": 285.75}, "in_r²SCAN": {"bader_charge_without_and_with_the_hole_e": [0.73, 0.02], "species'_gain_of_bader_electrons_with_the_hole": 1.17, "correction_for_the_hole's_images_already_included_eV": 0.0}}, {"line": "O 1s", "atom": "O3", "which_is": "O in CO, bonded to C", "atoms_like_it_with_itself": 1, "bond_lengths_ang": {"C": [1.16]}, "height_over_the_clean_face's_outermost_heavy_atom_ang": 2.6, "binding_energy_eV": {"r²SCAN": 531.36, "RPBE": 531.33, "PBEsol": 531.44}, "in_r²SCAN": {"bader_charge_without_and_with_the_hole_e": [-1.07, -0.73], "species'_gain_of_bader_electrons_with_the_hole": 1.02, "correction_for_the_hole's_images_already_included_eV": 0.0}}, {"line": "C 1s", "atom": "C4", "which_is": "C in C5O5W, bonded to O and W, and to Cu of the surface", "atoms_like_it_with_itself": 2, "bond_lengths_ang": {"O": [1.16], "W": [2.04], "surface Cu": [2.45]}, "height_over_the_clean_face's_outermost_heavy_atom_ang": 2.4, "binding_energy_eV": {"r²SCAN": 285.99, "RPBE": 285.83, "PBEsol": 286.03}, "in_r²SCAN": {"bader_charge_without_and_with_the_hole_e": [0.77, 0.12], "species'_gain_of_bader_electrons_with_the_hole": 0.89, "correction_for_the_hole's_images_already_included_eV": -0.01}}, {"line": "C 1s", "atom": "C5", "which_is": "C in C5O5W, bonded to O and W", "atoms_like_it_with_itself": 3, "bond_lengths_ang": {"O": [1.15], "W": [2.06]}, "height_over_the_clean_face's_outermost_heavy_atom_ang": 2.8, "binding_energy_eV": {"r²SCAN": 286.02, "RPBE": 285.84, "PBEsol": 286.05}, "in_r²SCAN": {"bader_charge_without_and_with_the_hole_e": [0.83, 0.2], "species'_gain_of_bader_electrons_with_the_hole": 0.88, "correction_for_the_hole's_images_already_included_eV": -0.01}}, {"line": "O 1s", "atom": "O6", "which_is": "O in C5O5W, bonded to C", "atoms_like_it_with_itself": 5, "bond_lengths_ang": {"C": [1.15]}, "height_over_the_clean_face's_outermost_heavy_atom_ang": 5.5, "doubt": "The hole draws much of an electron from the slab, although it lies over 4 Å above the surface. That state may be weak in a spectrum, whose main line would then lie higher.", "binding_energy_eV": {"r²SCAN": 532.43, "RPBE": 532.38, "PBEsol": 532.44}, "in_r²SCAN": {"bader_charge_without_and_with_the_hole_e": [-1.11, -0.71], "species'_gain_of_bader_electrons_with_the_hole": 0.8, "range_of_the_like_atoms'_initial-state_shifts_from_this_one_eV": [-0.05, 0.09], "correction_for_the_hole's_images_already_included_eV": -0.08}}, {"line": "Cu 2p3/2", "atom": "Cu7", "which_is": "surface Cu bonded to 9 Cu, and to C and W of the species", "atoms_like_it_with_itself": 2, "bond_lengths_ang": {"Cu": "2.51 to 2.55", "species C": [2.45], "species W": [2.76]}, "height_over_the_clean_face's_outermost_heavy_atom_ang": 0.1, "binding_energy_eV": {"r²SCAN": 932.76, "RPBE": 932.75, "PBEsol": 932.75}, "shifts": [{"from": "the substrate's own line", "eV": {"r²SCAN": -0.04, "RPBE": -0.06, "PBEsol": -0.06}, "initial-state_part_in_r²SCAN_eV": -0.06, "final-state_part_in_r²SCAN_eV": 0.02}], "in_r²SCAN": {"bader_charge_without_and_with_the_hole_e": [0.0, 0.51], "correction_for_the_hole's_images_already_included_eV": 0.0}}, {"line": "Cu 2p3/2", "atom": "Cu8", "which_is": "surface Cu bonded to 9 Cu, and to C of the species", "atoms_like_it_with_itself": 3, "bond_lengths_ang": {"Cu": "2.49 to 2.55", "species C": [2.03]}, "height_over_the_clean_face's_outermost_heavy_atom_ang": 0.0, "binding_energy_eV": {"r²SCAN": 933.01, "RPBE": 933.01, "PBEsol": 933.01}, "shifts": [{"from": "the substrate's own line", "eV": {"r²SCAN": 0.21, "RPBE": 0.2, "PBEsol": 0.2}, "initial-state_part_in_r²SCAN_eV": 0.24, "final-state_part_in_r²SCAN_eV": -0.03}], "in_r²SCAN": {"bader_charge_without_and_with_the_hole_e": [0.1, 0.57], "range_of_the_like_atoms'_initial-state_shifts_from_this_one_eV": [-0.03, 0.06], "correction_for_the_hole's_images_already_included_eV": 0.0}}, {"line": "Cu 2p3/2", "atom": "Cu9", "which_is": "surface Cu bonded to 9 Cu, and to W of the species", "atoms_like_it_with_itself": 1, "bond_lengths_ang": {"Cu": "2.50 to 2.55", "species W": [2.74]}, "height_over_the_clean_face's_outermost_heavy_atom_ang": 0.0, "binding_energy_eV": {"r²SCAN": 932.68, "RPBE": 932.68, "PBEsol": 932.67}, "shifts": [{"from": "the substrate's own line", "eV": {"r²SCAN": -0.13, "RPBE": -0.13, "PBEsol": -0.14}, "initial-state_part_in_r²SCAN_eV": -0.17, "final-state_part_in_r²SCAN_eV": 0.04}], "in_r²SCAN": {"bader_charge_without_and_with_the_hole_e": [-0.07, 0.43], "correction_for_the_hole's_images_already_included_eV": 0.0}}], "agreement_of_the_functionals": {"shifts_whose_sign_they_agree_on": 2, "shifts_whose_sign_they_disagree_on": 0, "other_shifts_within_0.1_eV_of_zero_in_one_or_more": 1, "their_mean_span": "0.01 eV, or 9% of the shifts' mean size"}, "clean_face's_top_atoms'_binding_energies_in_r²SCAN_eV": ["Cu bonded to 9 Cu, 0.0 Å deep: 932.48", "Cu bonded to 12 Cu, 2.0 Å deep: 932.77"], "structure": {"about": "In Å, with z along the outward normal. The atoms with lines are numbered, and the rest of the species and the slab's nearest atoms follow.", "cell_ang": [[10.07, 0.0, 0.0], [-5.035, 8.721, 0.0], [0.0, 0.0, 22.0]], "atoms": ["W1 0.00 0.00 0.00", "C2 -3.75 2.14 -0.93", "O3 -3.75 2.15 0.23", "C4 0.50 -1.98 0.07", "C5 -0.50 1.96 0.39", "O6 0.40 -0.21 3.10", "Cu7 0.08 -1.52 -2.30", "Cu8 -3.73 0.68 -2.34", "Cu9 -1.20 0.68 -2.37", "C -1.94 -0.55 0.40", "O -2.98 -0.85 0.78", "O -0.76 3.01 0.77", "C 0.24 -0.13 1.97", "O 0.79 -3.07 0.35", "C 1.97 0.55 0.06", "O 3.05 0.84 0.34", "Cu -4.98 2.87 -2.35", "Cu -2.46 2.87 -2.34", "Cu 1.35 0.68 -2.30", "Cu -6.22 0.66 -2.43", "Cu -2.43 1.39 -4.42", "Cu 0.09 1.38 -4.40", "Cu -3.69 -0.77 -4.39", "Cu -1.17 -0.79 -4.40", "Cu 0.07 2.84 -2.36", "Cu -2.44 -1.50 -2.36", "Cu 1.34 -3.68 -2.42", "Cu -4.96 -1.52 -2.39", "Cu -4.95 1.39 -4.44", "Cu -1.21 -3.69 -2.41", "Cu 0.08 -2.95 -4.40", "Cu 2.61 -1.52 -2.41", "Cu 1.34 -0.78 -4.39", "Cu -2.45 -5.85 -2.41", "Cu -1.19 3.56 -4.39", "Cu -6.21 -0.79 -4.43", "Cu 1.34 -5.15 -4.43", "Cu -2.44 -2.96 -4.41"]}, "run_times": ["the ground state of a slab in VASP, in PBEsol and then RPBE and then r²SCAN (77 atoms): 1,802 s on 16 vCPUs (Intel Xeon).", "a core hole of a slab in VASP, in PBEsol and then RPBE and then r²SCAN, 9 runs (77 atoms): 1,633 to 5,704 s each on 16 vCPUs (AMD EPYC, Intel Xeon)."]}